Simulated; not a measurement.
{"subject": "A step of wet etching: the Si–H bond of SiH(GeH₃)(OH)–H, attacked in water by peracetic acid, as an oxidant, with 3 further water molecules", "context": "The cluster is a free molecule that stands for one site of SiGe, with no lattice to hold it. The etchant is met in mixtures of HF, H₂O₂ and acetic acid. Clusters and etchants are crossed systematically, so this needn't be a workable etch, and one step's rate isn't a film's etch rate.", "cluster_smiles": "O[SiH:1]([GeH3])[H:2]", "etchant_smiles": "[OH:3][O:4]C(C)=O", "numbered_atoms": "1 is the centre, 2 leaves it, and 3 or an atom like it attacks, and parts from 4. Protons on N, O, S and halogens are free to move, so the names are of the starting forms.", "total_charge": 0, "method": {"search": "A learned potential (OrbMol-v2), with a correction for the solvent that we fitted to DFT, searched at random for the complexes, intermediates and saddles, with protons passing directly or by way of the other molecules. It kept only paths on which the named etchant breaks the named bond, though a water may bind the centre too, and which leave the cluster's other bonds whole. So an attack by another of the molecules, on another bond or on a capping group may be faster. Most of that search ran on a quicker network that we taught to copy the potential, which then refined the lowest. All structures are closed shells, so no path by way of radicals, or of the solid's own electrons and holes, was searched.", "structures_and_vibrations": "B3LYP-D4 in PySCF, in a C-PCM continuum of water with SMD's radii (but at least 2 Å for metals), then converged the lowest candidates, followed each saddle downhill to both its ends by relaxations in short steps, and gave the vibrations, by differences of its forces. Its basis is def2-SVP on H to F, and def2-TZVP on heavier atoms without the main groups' f functions, with diffuse functions on N, chalcogens and halogens. Every structure, vibration and energy here is from DFT or beyond. ", "energies": "Final energies are single points by PySCF, in the def2-TZVPD basis with density fitting, in SMD's continuum of water at 25 °C, with SMD18's radii for Br and I and at least 2 Å for each metal. Elements past Kr have def2's scalar-relativistic core potentials, and there is no other relativity, no spin–orbit coupling and no counterpoise correction. The second continuum is C-PCM, with 1.2 times the van der Waals radii (1.32 Å for H, and at least 2.4 Å for metals) and no surface tensions. The values in a vacuum are on the same structures. There most ions with two or more negative charges don't bind their last electrons, which only the basis holds in. CCSD(T) is a composite estimate of its basis limit in a vacuum, with ωB97M-V's solvation energy added: Hartree–Fock in quadruple zeta, MP2's correlation extrapolated from triple and quadruple zeta (both by PySCF), and Psi4's DLPNO-CCSD(T) less its local MP2 in triple zeta, with its normal cut-offs, but for a tight one on pairs and looser ones on triples. The bases are jun-cc-pV(n+d)Z for H, B to F and Al to Cl, cc-pwCVnZ for the d block, and aug-cc-pwCVnZ less its highest diffuse shell for the heavier p block, with core potentials from Cu on. The d block's outer cores and the heavier p block's d shells are correlated, and other cores are frozen. On 14 small reactions of ours, the local approximation was 0.014 eV (0.6% of their mean size) from canonical CCSD(T) on average, and at most 0.04 eV (3%), and bound every complex a little too weakly.", "charges_and_bond_orders": "Charges, Wiberg's bond orders (both in intrinsic atomic orbitals) and frontier levels are ωB97M-V's in SMD. Atoms are numbered by their lines in that point's own structure, and angles are in degrees.", "free_energies": "A free energy adds to each method's energy the zero-point and thermal terms of a rigid rotor and harmonic oscillator, with Grimme's free-rotor entropy for soft modes, at 1 mol/L. Each state is the lowest arrangement that was found for it, with no symmetry number or entropy of conformers, so values are for one bond. Changes of conformer and of hydrogen bonds, the moves of protons away from an intermediate's centre or within the reactants' and products' complexes, and a metal's uptake of water are all taken to be fast.", "barriers_and_rates": "The barrier is the largest rise in free energy along the path, from the separate reactants, their complex, or any intermediate that is reached before that rise's top. B3LYP-D4, with estimated thermal terms, judges which minima off the path are so reached. But where such a minimum seemed deep enough to raise the barrier, and its way in lay within about 30 kJ/mol of that top, ωB97M-V at 25 °C settles it for all methods. Every method's barrier is along the path that is lowest by ωB97M-V, which needn't be its own lowest. Rates are Eyring's, with no tunnelling or recrossing. The continuum is that of pure water at 25 °C at every temperature, which is a rough stand-in for a hot or concentrated bath, and its own entropy is counted in the energy. Bringing molecules together costs a gas's entropy here, so a barrier from the separate reactants probably grows too fast with temperature, by roughly 15 kJ/mol in 100 K, and these rates give no reliable activation energy."}, "known_errors": "These calculations missed their check against measurements, in every method. On 31 measured rates of molecules in water, ωB97M-V's barriers are 13 kJ/mol (17%) off on average, which is over a hundredfold in rate. It orders 49 of 53 clearly different pairs of molecules' rates rightly, but its differences are about as far off as the measured ones are large. Against 19 etch rates of Si, Ge and their compounds, each taken as one site's barrier, it's 27 kJ/mol (30%) off, and orders only 16 of 21 clear pairs rightly, so it doesn't predict selectivities. Its 22 activation energies are 30 kJ/mol (51%) too low on average. No molecule tested an oxidation, fluoride's attack on Si, or any bond of Si or Ge but Si–O, and nothing tested HfO₂, ZrO₂, a low-k film or any III–V compound but AlN. For Si–Si and Si–H bonds, ωB97M-V's barriers are 4 kJ/mol (5%) off on average against five etch rates of silicon, in baths with no oxidant. In our oxidations by peroxides, ωB97M-V is on average 14 kJ/mol (about 12% of the barrier) above CCSD(T) at 100 highest saddles whose O–O is over 1.7 Å, by up to 49, but on average level with it at 292 shorter ones. So a barrier with a long O–O is probably too high, and its choice between two mechanisms with unlike O–O lengths is unreliable. The products' complex is the lowest oxidised form that was found, which may lie further steps beyond the last saddle. In our own tests, three new searches in place of the one, with an earlier and less thorough way of following them up, moved 102 barriers by 4 kJ/mol (6%) on average, 13 of them by over 10, and by at most 26. Converging and vibrating the structures again in a triple-zeta basis on every atom moved 21 smaller cases' barriers by 1.2 kJ/mol (1.4%) on average, and by at most 4. The forces leave out the grid's response. Adding it, on a finer grid, moved 34 structures' free energies by 0.3 kJ/mol on average (0.4% of a typical barrier), and by at most 3.", "separate_reactants": {"about": "The zero of every level is the cluster alone at 1 mol/L, and the etchant together with its waters at 1 mol/L, each in the continuum.", "cluster": {"centre": "Si2", "centre's_charge": 0.92, "centre's_neighbours": [{"atoms": "Si2–H5", "group": "H, which leaves", "length_ang": 1.482, "bond_order": 0.93, "charge": -0.16}, {"atoms": "Si2–O1", "group": "OH", "length_ang": 1.669, "bond_order": 0.75, "charge": -0.91, "hydrogen_bonds_accepted": 0, "angle_from_the_leaving_atom": 105}, {"atoms": "Si2–Ge3", "group": "GeH₃", "length_ang": 2.392, "bond_order": 0.96, "charge": 0.18, "angle_from_the_leaving_atom": 111}, {"atoms": "Si2–H6", "group": "H", "length_ang": 1.488, "bond_order": 0.9, "charge": -0.18, "angle_from_the_leaving_atom": 109}], "highest_filled_eV": -9.682, "lowest_empty_eV": 0.951}, "etchant_with_its_waters": {"molecules": "C₂H₄O₃ + 3 H₂O", "highest_filled_eV": -11.032}}, "mechanism": "oxidation in several steps", "lowest_path_found": [{"point": "the reactants' complex", "molecules": "C₂H₄O₃ + GeSiH₆O + 3 H₂O", "free_energy_at_25_C_kJ_per_mol": {"ωB97M-V": 18.4, "PBE0-D3(BJ)": 14.3, "r²SCAN-D4": 15.1, "LC-ωPBE-D3(BJ)": 16.4, "ωB97M-V in C-PCM": 24.8}, "energy_without_thermal_terms_by_ωB97M-V_kJ_per_mol": -35.6, "centre": "Si2", "centre's_charge": 0.89, "centre's_neighbours": [{"atoms": "Si2–H4", "group": "H, which leaves", "length_ang": 1.485, "bond_order": 0.91, "charge": -0.17}, {"atoms": "Si2–O1", "group": "OH", "length_ang": 1.663, "bond_order": 0.75, "charge": -0.9, "hydrogen_bonds_accepted": 1, "angle_from_the_leaving_atom": 108}, {"atoms": "Si2–Ge3", "group": "GeH₃", "length_ang": 2.392, "bond_order": 0.97, "charge": 0.17, "angle_from_the_leaving_atom": 111}, {"atoms": "Si2–H14", "group": "H", "length_ang": 1.487, "bond_order": 0.91, "charge": -0.17, "angle_from_the_leaving_atom": 108}]}, {"point": "saddle 1", "what": "Between the two ends of its descents, Si2–O5 forms, H22 moves from O5 to O10 and H27 moves from O10 to O12.", "unstable_mode_per_cm": "544i", "that_mode_mostly_changes": ["O10–H27", "O12–H27"], "free_energy_at_25_C_kJ_per_mol": {"ωB97M-V": 66.3, "PBE0-D3(BJ)": 61.1, "r²SCAN-D4": 53.0, "LC-ωPBE-D3(BJ)": 64.3, "ωB97M-V in C-PCM": 75.7}, "energy_without_thermal_terms_by_ωB97M-V_kJ_per_mol": 15.2, "note": "By ωB97M-V, with the thermal terms, it lies under a neighbouring minimum, and so is no barrier from that side.", "centre": "Si2", "centre's_charge": 0.89, "centre's_neighbours": [{"atoms": "Si2–H4", "group": "H, which leaves", "length_ang": 1.488, "bond_order": 0.88, "charge": -0.19}, {"atoms": "Si2–O1", "group": "OH", "length_ang": 1.774, "bond_order": 0.55, "charge": -0.91, "hydrogen_bonds_accepted": 1, "angle_from_the_leaving_atom": 91}, {"atoms": "Si2–Ge3", "group": "GeH₃", "length_ang": 2.398, "bond_order": 0.94, "charge": 0.16, "angle_from_the_leaving_atom": 119}, {"atoms": "Si2–O5", "group": "O(O)", "length_ang": 1.996, "bond_order": 0.36, "charge": -0.51, "hydrogen_bonds_accepted": 1, "angle_from_the_leaving_atom": 77}, {"atoms": "Si2–H14", "group": "H", "length_ang": 1.489, "bond_order": 0.89, "charge": -0.2, "angle_from_the_leaving_atom": 123}], "other_changing_bonds": [{"atoms": "O5–H22", "length_ang": 1.564, "bond_order": 0.17}, {"atoms": "O10–H22", "length_ang": 1.023, "bond_order": 0.67}, {"atoms": "O10–H27", "length_ang": 1.222, "bond_order": 0.41}, {"atoms": "O12–H27", "length_ang": 1.196, "bond_order": 0.43}]}, {"point": "intermediate 1", "what": "an adduct", "molecules": "GeSiC₂H₉O₄⁻ + H₃O⁺ + 2 H₂O", "free_energy_at_25_C_kJ_per_mol": {"ωB97M-V": 66.7, "PBE0-D3(BJ)": 61.2, "r²SCAN-D4": 52.6, "LC-ωPBE-D3(BJ)": 68.4, "ωB97M-V in C-PCM": 78.1}, "energy_without_thermal_terms_by_ωB97M-V_kJ_per_mol": 7.6, "centre": "Si2", "centre's_charge": 0.93, "centre's_neighbours": [{"atoms": "Si2–H4", "group": "H, which leaves", "length_ang": 1.49, "bond_order": 0.9, "charge": -0.2}, {"atoms": "Si2–O1", "group": "OH", "length_ang": 1.803, "bond_order": 0.51, "charge": -0.9, "hydrogen_bonds_accepted": 1, "angle_from_the_leaving_atom": 96}, {"atoms": "Si2–Ge3", "group": "GeH₃", "length_ang": 2.426, "bond_order": 0.88, "charge": 0.13, "angle_from_the_leaving_atom": 118}, {"atoms": "Si2–O5", "group": "O(O)", "length_ang": 1.886, "bond_order": 0.43, "charge": -0.56, "hydrogen_bonds_accepted": 0, "angle_from_the_leaving_atom": 92}, {"atoms": "Si2–H14", "group": "H", "length_ang": 1.487, "bond_order": 0.89, "charge": -0.2, "angle_from_the_leaving_atom": 116}]}, {"point": "saddle 2", "what": "Between the two ends of its descents, H18 moves from O12 to O11 and H24 moves from O11 to O1.", "unstable_mode_per_cm": "351i", "that_mode_mostly_changes": ["O11–H18", "O12–H18"], "free_energy_at_25_C_kJ_per_mol": {"ωB97M-V": 63.4, "PBE0-D3(BJ)": 56.9, "r²SCAN-D4": 47.8, "LC-ωPBE-D3(BJ)": 64.1, "ωB97M-V in C-PCM": 73.9}, "energy_without_thermal_terms_by_ωB97M-V_kJ_per_mol": 8.2, "note": "By ωB97M-V, with the thermal terms, it lies under a neighbouring minimum, and so is no barrier from that side.", "centre": "Si2", "centre's_charge": 0.93, "centre's_neighbours": [{"atoms": "Si2–H4", "group": "H, which leaves", "length_ang": 1.489, "bond_order": 0.9, "charge": -0.2}, {"atoms": "Si2–O1", "group": "OH", "length_ang": 1.811, "bond_order": 0.5, "charge": -0.89, "hydrogen_bonds_accepted": 1, "angle_from_the_leaving_atom": 95}, {"atoms": "Si2–Ge3", "group": "GeH₃", "length_ang": 2.425, "bond_order": 0.88, "charge": 0.14, "angle_from_the_leaving_atom": 118}, {"atoms": "Si2–O5", "group": "O(O)", "length_ang": 1.882, "bond_order": 0.44, "charge": -0.56, "hydrogen_bonds_accepted": 0, "angle_from_the_leaving_atom": 92}, {"atoms": "Si2–H14", "group": "H", "length_ang": 1.486, "bond_order": 0.89, "charge": -0.2, "angle_from_the_leaving_atom": 116}], "other_changing_bonds": [{"atoms": "O1–H24", "length_ang": 1.538, "bond_order": 0.19}, {"atoms": "O11–H18", "length_ang": 1.273, "bond_order": 0.36}, {"atoms": "O11–H24", "length_ang": 1.028, "bond_order": 0.65}, {"atoms": "O12–H18", "length_ang": 1.153, "bond_order": 0.47}], "other_imaginary_modes_counted_as_real_per_cm": ["36i"]}, {"point": "intermediate 2", "what": "an adduct", "molecules": "GeSiC₂H₁₀O₄ + 3 H₂O", "free_energy_at_25_C_kJ_per_mol": {"ωB97M-V": 31.6, "PBE0-D3(BJ)": 35.3, "r²SCAN-D4": 31.4, "LC-ωPBE-D3(BJ)": 35.1, "ωB97M-V in C-PCM": 33.8}, "energy_without_thermal_terms_by_ωB97M-V_kJ_per_mol": -25.4, "centre": "Si2", "centre's_charge": 0.84, "centre's_neighbours": [{"atoms": "Si2–H4", "group": "H, which leaves", "length_ang": 1.478, "bond_order": 0.92, "charge": -0.16}, {"atoms": "Si2–O1", "group": "OH₂", "length_ang": 2.179, "bond_order": 0.26, "charge": -0.73, "hydrogen_bonds_accepted": 0, "angle_from_the_leaving_atom": 83}, {"atoms": "Si2–Ge3", "group": "GeH₃", "length_ang": 2.393, "bond_order": 0.95, "charge": 0.2, "angle_from_the_leaving_atom": 119}, {"atoms": "Si2–O5", "group": "O(O)", "length_ang": 1.785, "bond_order": 0.54, "charge": -0.54, "hydrogen_bonds_accepted": 0, "angle_from_the_leaving_atom": 99}, {"atoms": "Si2–H14", "group": "H", "length_ang": 1.477, "bond_order": 0.91, "charge": -0.17, "angle_from_the_leaving_atom": 116}]}, {"point": "saddle 3", "what": "Between the two ends of its descents, H4–O5 forms, Si2–H4 breaks, O5–O6 breaks, H13 moves from O1 to O11, H24 moves from O11 to O12 and H26 moves from O12 to O9.", "unstable_mode_per_cm": "587i", "that_mode_mostly_changes": ["H4–O5", "O5–O6"], "free_energy_at_25_C_kJ_per_mol": {"ωB97M-V": 105.9, "PBE0-D3(BJ)": 88.7, "r²SCAN-D4": 55.7, "LC-ωPBE-D3(BJ)": 123.4, "ωB97M-V in C-PCM": 108.9}, "energy_without_thermal_terms_by_ωB97M-V_kJ_per_mol": 47.3, "centre": "Si2", "centre's_charge": 0.99, "centre's_neighbours": [{"atoms": "Si2–H4", "group": "H, which leaves", "length_ang": 1.586, "bond_order": 0.59, "charge": -0.16}, {"atoms": "Si2–O1", "group": "OH₂", "length_ang": 1.833, "bond_order": 0.45, "charge": -0.72, "hydrogen_bonds_accepted": 0, "angle_from_the_leaving_atom": 163}, {"atoms": "Si2–Ge3", "group": "GeH₃", "length_ang": 2.396, "bond_order": 0.92, "charge": 0.16, "angle_from_the_leaving_atom": 95}, {"atoms": "Si2–O5", "group": "O(O)", "length_ang": 1.71, "bond_order": 0.66, "charge": -0.54, "hydrogen_bonds_accepted": 0, "angle_from_the_leaving_atom": 65}, {"atoms": "Si2–H14", "group": "H", "length_ang": 1.485, "bond_order": 0.88, "charge": -0.19, "angle_from_the_leaving_atom": 97}], "other_changing_bonds": [{"atoms": "O1–H13", "length_ang": 1.022, "bond_order": 0.66}, {"atoms": "H4–O5", "length_ang": 1.783, "bond_order": 0.18}, {"atoms": "O5–O6", "length_ang": 1.668, "bond_order": 0.69}]}, {"point": "the products' complex", "molecules": "GeSiH₆O₂ + C₂H₄O₂ + 3 H₂O", "free_energy_at_25_C_kJ_per_mol": {"ωB97M-V": -431.0, "PBE0-D3(BJ)": -428.0, "r²SCAN-D4": -426.1, "LC-ωPBE-D3(BJ)": -433.4, "ωB97M-V in C-PCM": -420.9}, "energy_without_thermal_terms_by_ωB97M-V_kJ_per_mol": -496.5, "centre": "Si2", "centre's_charge": 1.25, "centre's_neighbours": [{"atoms": "Si2–H4", "group": "H(O), which leaves", "length_ang": 2.279, "bond_order": 0, "charge": 0.39}, {"atoms": "Si2–O1", "group": "OH", "length_ang": 1.657, "bond_order": 0.75, "charge": -0.9, "hydrogen_bonds_accepted": 1}, {"atoms": "Si2–Ge3", "group": "GeH₃", "length_ang": 2.395, "bond_order": 0.92, "charge": 0.14}, {"atoms": "Si2–O5", "group": "OH", "length_ang": 1.651, "bond_order": 0.77, "charge": -0.92, "hydrogen_bonds_accepted": 0}, {"atoms": "Si2–H14", "group": "H", "length_ang": 1.479, "bond_order": 0.89, "charge": -0.18}]}], "barrier": {"at_25_C_kJ_per_mol": {"ωB97M-V": 105.9, "PBE0-D3(BJ)": 88.7, "r²SCAN-D4": 55.7, "LC-ωPBE-D3(BJ)": 123.4, "ωB97M-V in C-PCM": 108.9}, "range_over_the_methods_kJ_per_mol": 67.7, "that_range_as_percent_of_ωB97M-V's_barrier": 64, "by_ωB97M-V_it_runs": "from the separate reactants to saddle 3", "its_parts_by_ωB97M-V_kJ_per_mol": {"energy_in_a_vacuum": 43.5, "the_continuum": 3.8, "zero_point_energy": 3.7, "thermal_enthalpy": -1.9, "minus_T_times_entropy": 56.8}, "the_same_rise_by_the_structures'_B3LYP-D4_kJ_per_mol": 84.9}, "rates": [{"celsius": 25, "barrier_by_ωB97M-V_kJ_per_mol": 105.9, "log10_of_the_rate_per_second_with_1_mol_per_L_of_etchant": {"ωB97M-V": -5.8, "PBE0-D3(BJ)": -2.7, "r²SCAN-D4": 3.0, "LC-ωPBE-D3(BJ)": -8.8, "ωB97M-V in C-PCM": -6.3}, "log10_of_the_dilute_rate_constant_from_the_separate_reactants_by_ωB97M-V_L_per_mol_s": -5.8}, {"celsius": 80, "barrier_by_ωB97M-V_kJ_per_mol": 116.5, "log10_of_the_rate_per_second_with_1_mol_per_L_of_etchant": {"ωB97M-V": -4.4, "PBE0-D3(BJ)": -1.8, "r²SCAN-D4": 3.1, "LC-ωPBE-D3(BJ)": -7.0, "ωB97M-V in C-PCM": -4.8}}], "another_path": {"mechanism": "oxidation in one step", "points": ["the reactants' complex", {"point": "saddle 4", "what": "Between the two ends of its descents, Si2–O5 forms, H4–O5 forms, Si2–H4 breaks, O5–O6 breaks, H18 moves from O5 to O12 and H27 moves from O12 to O11.", "unstable_mode_per_cm": "843i", "that_mode_mostly_changes": ["H4–O5", "Si2–H4"], "free_energy_at_25_C_kJ_per_mol": {"ωB97M-V": 133.4, "PBE0-D3(BJ)": 102.7, "r²SCAN-D4": 66.6, "LC-ωPBE-D3(BJ)": 154.1, "ωB97M-V in C-PCM": 135.9}, "energy_without_thermal_terms_by_ωB97M-V_kJ_per_mol": 87.6, "centre": "Si2", "centre's_charge": 0.96, "centre's_neighbours": [{"atoms": "Si2–H4", "group": "H, which leaves", "length_ang": 1.584, "bond_order": 0.6, "charge": -0.06}, {"atoms": "Si2–O1", "group": "OH", "length_ang": 1.639, "bond_order": 0.81, "charge": -0.92, "hydrogen_bonds_accepted": 0, "angle_from_the_leaving_atom": 109}, {"atoms": "Si2–Ge3", "group": "GeH₃", "length_ang": 2.394, "bond_order": 0.94, "charge": 0.2, "angle_from_the_leaving_atom": 102}, {"atoms": "Si2–O5", "group": "OH(O)", "length_ang": 2.822, "bond_order": 0.1, "charge": -0.43, "hydrogen_bonds_accepted": 0, "angle_from_the_leaving_atom": 19}, {"atoms": "Si2–H14", "group": "H", "length_ang": 1.483, "bond_order": 0.91, "charge": -0.14, "angle_from_the_leaving_atom": 107}], "other_changing_bonds": [{"atoms": "H4–O5", "length_ang": 1.42, "bond_order": 0.28}, {"atoms": "O5–O6", "length_ang": 1.759, "bond_order": 0.6}]}, "the products' complex"], "barrier_at_25_C_kJ_per_mol": {"ωB97M-V": 133.4, "PBE0-D3(BJ)": 102.7, "r²SCAN-D4": 66.6, "LC-ωPBE-D3(BJ)": 154.1, "ωB97M-V in C-PCM": 135.9}}, "net_reaction": {"about": "That bond's reaction with the neutral reagent, between separate molecules in the continuum with no explicit water, each at 1 mol/L but for water, which is pure. The path's own products may differ from these, as by taking up water. Against eight measured equilibria, ωB97M-V's net reactions are 28 kJ/mol (109%) too favourable for the four in which HF replaces a borate's OH, and 6 (47%) off on average for the rest.", "smiles": "CC(=O)OO + O[SiH2][GeH3] >> CC(=O)O + O[SiH](O)[GeH3]", "free_energy_at_25_C_kJ_per_mol": {"ωB97M-V": -441.1, "PBE0-D3(BJ)": -432.0, "r²SCAN-D4": -428.1, "LC-ωPBE-D3(BJ)": -442.4, "CCSD(T)": -449.9, "ωB97M-V in C-PCM": -436.4}, "energy_without_thermal_terms_by_ωB97M-V_kJ_per_mol": -450.4}, "other_saddles_or_held_points": {"about": "These are the structures' own B3LYP-D4 energies, with no thermal terms, above the reactants' complex. None is on the paths above.", "list": [{"between": ["the products' complex", "intermediate 1"], "is_a_saddle": true, "energy_kJ_per_mol": 71.8, "changing_bonds_ang": ["Si–H 1.58", "H–O 1.84", "O–O 1.62"]}]}, "starts_in_the_search": 7312, "series": ["Si(GeH₃)–H, with H or OH on the centre, in which what changes is the number of OH groups on the centre", "SiH(GeH₃)(OH)–H with each etchant"], "structures_ang": {"the separate cluster": ["O 0.333 -1.542 1.382", "Si -0.451 -0.952 0.032", "Ge 0.114 1.328 -0.421", "H 1.301 -1.498 1.406", "H -1.893 -1.094 0.346", "H -0.136 -1.789 -1.157", "H 1.632 1.480 -0.653", "H -0.284 2.247 0.753", "H -0.616 1.819 -1.689"], "the reactants' complex": ["O -1.512 0.777 -1.286", "Si -0.205 1.796 -1.417", "Ge 1.701 0.654 -2.304", "H 0.092 2.344 -0.069", "O -0.980 -0.561 2.679", "O 0.067 0.407 2.570", "C 1.130 -0.040 1.867", "C 2.237 0.969 1.877", "O 1.166 -1.125 1.321", "O -1.248 -1.726 -2.061", "O -0.790 -2.858 0.371", "O -2.761 0.512 1.109", "H -1.413 -0.165 -1.621", "H -0.565 2.939 -2.298", "H 1.432 0.189 -3.752", "H 2.067 -0.586 -1.467", "H 2.920 1.600 -2.328", "H -1.689 -0.162 2.068", "H 3.061 0.561 2.483", "H 2.601 1.097 0.847", "H 1.915 1.931 2.293", "H -0.447 -1.846 -2.594", "H -1.060 -2.185 -1.200", "H -0.206 -2.218 0.836", "H -1.614 -2.859 0.883", "H -2.356 0.607 0.209", "H -3.539 -0.053 0.984"], "saddle 1": ["O -2.436 0.799 -1.292", "Si -0.916 0.071 -0.740", "Ge -0.178 -0.899 -2.805", "H -1.659 -0.788 0.222", "O 0.546 -0.843 0.267", "O 1.845 -0.308 -0.046", "C 2.741 -1.248 -0.399", "C 4.050 -0.616 -0.774", "O 2.498 -2.439 -0.426", "O 0.152 -0.038 2.694", "O -3.415 1.745 1.037", "O -2.121 0.707 3.039", "H -2.344 1.492 -1.964", "H -0.254 1.346 -0.350", "H -0.824 -0.212 -4.036", "H -0.566 -2.396 -2.894", "H 1.352 -0.839 -3.025", "H -2.592 1.103 2.225", "H 4.120 0.424 -0.431", "H 4.131 -0.638 -1.872", "H 4.870 -1.216 -0.356", "H 0.332 -0.370 1.743", "H 0.757 0.706 2.849", "H -3.108 1.453 0.134", "H -3.331 2.711 1.040", "H -2.650 -0.055 3.327", "H -1.000 0.345 2.831"], "intermediate 1": ["O 1.667 -1.343 1.698", "Si 0.203 -0.306 1.523", "Ge 1.478 1.751 1.687", "H -0.480 -0.798 2.753", "O -1.182 0.923 1.162", "O -2.436 0.221 0.932", "C -2.837 0.224 -0.341", "C -4.148 -0.489 -0.505", "O -2.222 0.751 -1.255", "O 0.340 1.364 -1.955", "O 3.127 -1.260 -0.455", "O 1.604 -0.792 -2.339", "H 2.193 -1.180 2.496", "H -0.126 -1.023 0.263", "H 0.735 2.992 2.241", "H 2.044 2.193 0.310", "H 2.726 1.555 2.588", "H 2.260 -1.013 -1.504", "H -4.882 0.225 -0.909", "H -4.515 -0.905 0.441", "H -4.015 -1.294 -1.244", "H -0.550 1.189 -1.564", "H 0.820 1.890 -1.294", "H 2.601 -1.331 0.412", "H 3.568 -2.115 -0.579", "H 0.955 -1.514 -2.410", "H 1.071 0.089 -2.156"], "saddle 2": ["O 1.679 -1.333 1.656", "Si 0.199 -0.301 1.507", "Ge 1.468 1.758 1.686", "H -0.461 -0.819 2.737", "O -1.194 0.919 1.174", "O -2.446 0.213 0.939", "C -2.852 0.234 -0.333", "C -4.161 -0.480 -0.501", "O -2.241 0.776 -1.241", "O 0.339 1.367 -1.960", "O 3.121 -1.251 -0.462", "O 1.630 -0.824 -2.327", "H 2.209 -1.181 2.454", "H -0.130 -1.009 0.243", "H 0.722 2.985 2.265", "H 2.020 2.223 0.311", "H 2.724 1.554 2.575", "H 2.328 -1.042 -1.435", "H -4.901 0.239 -0.884", "H -4.519 -0.916 0.440", "H -4.031 -1.269 -1.257", "H -0.550 1.194 -1.569", "H 0.818 1.887 -1.294", "H 2.582 -1.318 0.411", "H 3.567 -2.105 -0.585", "H 0.978 -1.543 -2.385", "H 1.102 0.043 -2.163"], "intermediate 2": ["O 1.630 -1.384 2.000", "Si -0.002 -0.067 1.407", "Ge 1.609 1.702 1.346", "H -0.562 -0.475 2.712", "O -1.300 1.032 0.867", "O -2.557 0.312 0.810", "C -2.995 0.113 -0.448", "C -4.327 -0.576 -0.446", "O -2.384 0.463 -1.439", "O 0.134 1.505 -2.023", "O 3.173 -1.774 -0.110", "O 2.214 -0.272 -2.165", "H 2.176 -1.110 2.754", "H -0.100 -1.068 0.327", "H 2.153 1.951 2.770", "H 1.022 3.028 0.817", "H 2.803 1.315 0.451", "H 2.791 -1.244 -0.858", "H -5.072 0.123 -0.858", "H -4.631 -0.887 0.560", "H -4.268 -1.447 -1.115", "H -0.720 1.171 -1.670", "H 0.341 2.282 -1.483", "H 2.262 -1.554 1.237", "H 3.140 -2.696 -0.408", "H 2.025 -0.790 -2.962", "H 1.445 0.345 -2.071"], "saddle 3": ["O -0.805 -1.074 0.764", "Si -0.471 -2.009 -0.777", "Ge -2.469 -1.289 -1.885", "H 0.218 -2.555 -2.097", "O 1.041 -1.297 -1.138", "O 1.613 -0.127 -0.096", "C 1.718 1.057 -0.655", "C 1.334 1.247 -2.091", "O 2.129 1.980 0.061", "O -1.277 1.454 0.827", "O 0.669 -1.034 2.886", "O 0.902 1.679 2.512", "H -0.190 -1.165 1.575", "H -0.527 -3.303 -0.049", "H -3.585 -0.784 -0.942", "H -2.141 -0.141 -2.868", "H -3.054 -2.446 -2.728", "H 1.105 2.357 3.174", "H 1.905 0.562 -2.733", "H 1.519 2.288 -2.382", "H 0.269 1.004 -2.222", "H -1.048 -0.080 0.728", "H -0.612 1.691 1.518", "H 0.857 -0.064 2.866", "H 1.533 -1.464 2.789", "H 1.509 1.843 1.752", "H -2.142 1.671 1.207"], "the products' complex": ["O -2.236 0.191 -0.162", "Si -1.567 -0.540 -1.491", "Ge -0.742 -2.700 -0.865", "H 0.519 0.340 -1.755", "O -0.372 0.372 -2.175", "O 2.030 -0.078 -0.904", "C 2.068 -0.118 0.325", "C 2.766 -1.190 1.103", "O 1.487 0.801 1.080", "O 0.619 2.895 -0.148", "O -1.004 -0.170 2.184", "O -2.086 2.941 0.004", "H -1.807 0.027 0.726", "H -2.640 -0.580 -2.507", "H 0.082 -2.628 0.435", "H -1.909 -3.683 -0.624", "H 0.158 -3.301 -1.966", "H -2.258 1.976 -0.105", "H 2.102 -1.569 1.894", "H 3.649 -0.751 1.595", "H 3.079 -2.006 0.442", "H 0.855 2.870 -1.089", "H 1.117 1.587 0.533", "H -0.921 -1.117 2.379", "H -0.095 0.119 1.973", "H -2.520 3.364 -0.752", "H -0.374 2.950 -0.131"], "saddle 4": ["O 2.202 -1.195 -0.841", "Si 1.136 -2.433 -0.700", "Ge 1.016 -3.412 1.481", "H -0.332 -1.873 -0.900", "O -1.111 -0.731 -0.578", "O -2.209 0.601 -0.238", "C -1.922 1.188 0.888", "C -2.951 2.224 1.286", "O -0.939 0.946 1.595", "O 1.647 0.874 0.743", "O 1.473 2.360 -1.571", "O -0.259 0.586 -2.684", "H 2.076 -0.425 -0.219", "H 1.395 -3.370 -1.820", "H 0.701 -2.308 2.506", "H 2.358 -4.076 1.846", "H -0.101 -4.471 1.513", "H -0.780 -0.246 -1.412", "H -3.531 1.812 2.128", "H -3.636 2.471 0.466", "H -2.428 3.126 1.635", "H 0.716 0.824 1.072", "H 2.197 1.083 1.513", "H 1.584 1.943 -0.684", "H 1.058 3.219 -1.398", "H 0.252 0.028 -3.290", "H 0.386 1.257 -2.337"]}, "run_times": ["search by a learned potential (OrbMol-v2) plus a model of solvation (27 atoms): 730 s on 32 vCPUs (AMD EPYC).", "convergence of saddles, with the descents to their ends, by B3LYP-D4 in C-PCM water, in PySCF, 5 runs (27 atoms): 900 to 1,581 s each on 8 vCPUs (AMD EPYC).", "relaxation of the lowest candidates by B3LYP-D4 in C-PCM water, in PySCF, 5 runs (27 atoms): 53 to 952 s each on 8 vCPUs (AMD EPYC, Intel Xeon).", "vibrations by B3LYP-D4 in C-PCM water, in PySCF, 9 runs (18 to 27 atoms): 214 to 1,474 s each on 16 vCPUs (AMD EPYC, Intel Xeon).", "def2-TZVPD single points in PySCF, in four functionals in SMD water, and in ωB97M-V also in C-PCM and a vacuum, 14 runs (8 to 27 atoms): 44 to 1,906 s each on 4 vCPUs (AMD EPYC, Intel Xeon).", "search by a learned potential (OrbMol-v2) plus a model of solvation, 4 runs (8 to 10 atoms): 22 to 279 s each on 4 vCPUs (AMD EPYC).", "relaxation of the lowest candidates by B3LYP-D4 in C-PCM water, in PySCF, 5 runs (8 to 18 atoms): 30 to 246 s each on 4 vCPUs (AMD EPYC).", "vibrations by B3LYP-D4 in C-PCM water, in PySCF, 4 runs (8 to 10 atoms): 50 to 129 s each on 4 vCPUs (AMD EPYC).", "search by a learned potential (OrbMol-v2) plus a model of solvation (18 atoms): 634 s on 16 vCPUs (AMD EPYC)."]}